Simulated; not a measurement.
{"formula": "KBi2CuS4", "space_group": "Cmc2_1", "property": "surface energy and band edges", "of": {"face": "(1 0 0)", "termination": "half a plane of KBi2CuS4, with KBi2CuS4 at 2.01 Å beneath it as cut"}, "method": {"name": "r²SCAN on a slab, with HSE06 for the band edges that are marked so", "program": "dft", "known_error": "In our tests on ten faces, ionisation energies were on average 0.4 eV off in HSE06 and 0.8 in r²SCAN, and up to 1.1 and 1.7 too low (MgO), and seven faces' affinities 0.3 and 0.4 eV off on average, and up to 0.9 and 1.2; the surface energy is untested."}, "notes": ["The cut leaves half of one plane on each side, and a face that ends in a whole plane can have very different values.", "The cut breaks 8.1 Bi–S (2.75 to 2.92 Å), 6.1 K–S (3.23 to 3.33 Å) and 2.0 Cu–S (2.30 Å) bonds per nm², for the two new faces together.", "The slab is bare and stoichiometric. A learned potential (PET-OMat) chose its cut and starting positions, from which r²SCAN relaxed it, with its middle held. A reconstruction may have been missed.", "The remaining notes are on the crystal's structure and ground state.", "The ground state's two gaps alone don't show whether spin–orbit coupling has inverted the bands.", "r²SCAN puts Cu's and Ag's filled d levels too high, so such a compound's gap is typically 0.6 to 1.1 eV too narrow, and can close.", "With spin–orbit coupling a gap in r²SCAN is usually too narrow, unless the bands are inverted, so it needn't be nearer the real one than the gap without."], "caution": "Some of these results are doubtful; see the notes after them.", "structure": {"cell": {"a": 4.022, "b": 13.821, "c": 14.33}, "sites": [["K", "4a", 0, 0.1112, 0], ["Bi", "4a", 0, 0.3493, 0.2098], ["Bi", "4a", 0, 0.3817, 0.827], ["Cu", "4a", 0, 0.1486, 0.5262], ["S", "4a", 0, 0.0158, 0.78], ["S", "4a", 0, 0.2546, 0.373], ["S", "4a", 0, 0.2671, 0.6431], ["S", "4a", 0, 0.4289, 0.0065]], "relaxed_in": "r²SCAN", "starting_structure": "a measured one from the Crystallography Open Database", "slab": {"atoms": 144, "thickness_A": 18.1, "surface_cell": {"a": 13.82, "b": 14.33, "gamma": 90.0}}}, "values": {"surface_energy_J_per_m2": 0.37, "ionisation_energy_eV": 4.37, "electron_affinity_eV": 3.49, "ionisation_energy_hse06_eV": 4.95, "electron_affinity_hse06_eV": 3.45, "gap_at_face_eV": 0.88, "tensile_surface_stress_averaged_over_directions_N_per_m": -0.2, "outer_atoms_move_out_from_slab_middle_A": {"Cu": -0.62, "S": {"least": -0.09, "greatest": 0.12}, "Bi": -0.22, "K": -0.11}}, "ground_state": {"method": "r²SCAN", "program": "dft", "energy_above_hull_meV_per_atom": 1, "magnetic_order": "none"}, "notes_on_the_results": {"notes": ["The values leave out spin–orbit coupling, which takes the crystal's gap from 0.88 to 0.30 eV, and can move both band edges. If it inverts the bands, the real face may have states that cross the gap.", "Another cut of this face gives 0.44 J/m²."]}, "run_times": {"this_property": ["The learned potential PET-OMat, first guess at the structure, which DFT may not use (16 atoms): 11 s on 4 vCPUs (AMD EPYC).", "The learned potential PET-OMat, screening and relaxations of candidate slabs, 4 runs (at most 128 atoms): from 47 s (1 face) to 7.0 min (13 faces) on 16 vCPUs, summing to 10 min.", "r²SCAN relaxation in a fixed cell, 12 runs (cell with vacuum): from 76 s (64 atoms, 6 k-points, 9 steps) to 5.5 min (144 atoms, 4 k-points, 9 steps) on 16 vCPUs, summing to 36 min.", "r²SCAN single point, 6 runs: from 37 s (16 atoms, 96 k-points) to 7.6 min (64 atoms, 8 k-points, cell with vacuum) on 4 vCPUs, summing to 13 min.", "r²SCAN single point, 21 runs: from 24 s (48 atoms, 8 k-points, cell with vacuum) to 3.9 min (144 atoms, 6 k-points, cell with vacuum) on 16 vCPUs, summing to 33 min.", "r²SCAN single point with band energies, 6 runs (cell with vacuum): from 2.6 min (80 atoms, 8 k-points, bands at 14 k-points) to 12 min (144 atoms, 6 k-points, bands at 12 k-points) on 16 vCPUs, summing to 35 min.", "r²SCAN single point with band energies, 2 runs (16 atoms, bands at 1 k-point): 30 s (40 k-points) and 35 s (54 k-points) on 4 vCPUs (Intel Xeon).", "HSE06 single point (16 atoms, 40 k-points): 45 s on 32 vCPUs (Intel Xeon).", "HSE06 single point, 6 runs (cell with vacuum): from 4.1 min (48 atoms, 6 k-points) to 13 min (96 atoms, 4 k-points) on 16 vCPUs, summing to 46 min.", "Together these used 44 vCPU-hours.", "These runs were for 8 cuts of its faces together."]}}